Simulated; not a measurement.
{"formula": "ThH2Po", "space_group": "Pmmn", "property": "effective masses", "method": {"name": "r²SCAN without spin–orbit coupling or phonons, as the bare bands' conductivity masses, averaged over each edge's carriers at 300 K", "program": "The DFT code and BoltzTraP2 26.3.1", "known_error": "We have no test on the bands of thorium, whose masses depend strongly on the functional."}, "notes": ["A carrier's mass is the harmonic mean over directions.", "The distance to the next band is the least at one k-point, among the states within 0.1 eV of the edge.", "In reality an actinide's 5f bands are much changed by spin–orbit coupling and by correlation, which are left out, so the figures for any edge that is made of them are only a rough guide.", "Coordinates of k are in the reciprocal axes of the conventional cell.", "The remaining notes are on the crystal's structure and ground state.", "Nearly all the compounds of Po from which the hull is built are copies of like elements' compounds, so a missing competing phase is likelier than usual.", "The ground state's two gaps alone don't show whether spin–orbit coupling has inverted the bands.", "Without spin–orbit coupling, the gap in r²SCAN of a compound of Pb, Bi or Po can be far wider than the real one, as it is in PbTe and Bi₂Te₃.", "With spin–orbit coupling a gap in r²SCAN is usually too narrow, unless the bands are inverted, so it needn't be nearer the real one than the gap without."], "caution": "Some of these results are doubtful; see the notes after them.", "values": {"electron_mass_mₑ": 0.58, "electron_masses_by_direction_mₑ": {"along a": 0.29, "along b": 0.61, "along c": 24}, "electron_density_of_states_mass_mₑ": 1.3, "effective_density_of_conduction_states_at_300_K_per_cm3": 3.5e+19, "conduction_bottom_at": "Γ", "distance_to_the_next_conduction_band_eV": 0.36, "hole_mass_mₑ": 0.36, "hole_masses_by_direction_mₑ": {"along b": 0.26, "along c": 0.44, "along a": 0.48}, "hole_density_of_states_mass_mₑ": 0.45, "effective_density_of_valence_states_at_300_K_per_cm3": 7.5e+18, "valence_top_at": "zone-boundary point k = (0, 0, 0.5)", "distance_to_the_next_valence_band_eV": 0.41}, "structure": {"origin_choice": 2, "cell": {"a": 4.036, "b": 6.242, "c": 5.592}, "sites": [["Th", "2a", 0.25, 0.25, 0.1254], ["H", "4e", 0.25, 0.5602, 0.8977], ["Po", "2b", 0.25, 0.75, 0.3807]], "relaxed_in": "r²SCAN", "starting_structure": "a guess, made by putting other elements into another crystal's structure, with its cell estimated from like compounds, by learned potentials and a fit to DFT's volumes"}, "ground_state": {"method": "r²SCAN", "program": "dft", "energy_above_hull_meV_per_atom": 0, "magnetic_order": "none"}, "notes_on_the_results": {"notes": ["HSE06 puts the valence top at Γ, so the holes' masses may differ from these.", "Spin–orbit coupling may invert these bands, which would make these masses false."]}, "run_times": {"this_property": ["r²SCAN single point with band energies (8 atoms, 160 k-points, bands at 81 k-points): 30 s on 4 vCPUs (Intel Xeon).", "r²SCAN single point with band energies, 5 runs (8 atoms, 160 k-points): from 5 s to 7 s (both of those: bands at 320 k-points) on 16 vCPUs (AMD EPYC), summing to 30 s.", "BoltzTraP2, band interpolation and Boltzmann transport (8 atoms, 4 bands, 734 irreducible k-points): 41 s on 4 vCPUs (AMD EPYC).", "Together these used 13 vCPU-minutes."]}}